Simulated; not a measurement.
{"formula": "SiCl3F", "space_group": "Pnma", "property": "effective masses", "method": {"name": "r²SCAN+rVV10 without spin–orbit coupling or phonons, as the bare bands' conductivity masses, averaged over each edge's carriers at 300 K", "program": "The DFT code and BoltzTraP2 26.3.1"}, "notes": ["A carrier's mass is the harmonic mean over directions.", "The distance to the next band is the least at one k-point, among the states within 0.1 eV of the edge.", "Coordinates of k are in the reciprocal axes of the conventional cell.", "The remaining notes are on the crystal's structure and ground state.", "In a crystal of molecules, the gap in r²SCAN+rVV10 was typically 35 to 45% narrower than by G₀W₀ in our tests."], "caution": "Some of these results are doubtful; see the notes after them.", "values": {"electron_mass_mₑ": 0.61, "electron_masses_by_direction_mₑ": {"along b": 0.55, "along c": 0.61, "along a": 0.72}, "electron_density_of_states_mass_mₑ": 0.6, "effective_density_of_conduction_states_at_300_K_per_cm3": 1.2e+19, "conduction_bottom_at": "Γ", "distance_to_the_next_conduction_band_eV": 0.59, "hole_mass_mₑ": 6.6, "hole_masses_by_direction_mₑ": {"along b": 3.5, "along c": 7.6, "along a": 24}, "hole_density_of_states_mass_mₑ": 9.9, "effective_density_of_valence_states_at_300_K_per_cm3": 7.8e+20, "valence_top_at": "near k = (0, 0, 0.4)", "distance_to_the_next_valence_band_eV": 0.0}, "structure": {"cell": {"a": 9.08, "b": 9.224, "c": 6.234}, "sites": [["Si", "4c", 0.0571, 0.25, 0.0998], ["Cl", "4c", 0.1695, 0.25, 0.8218], ["Cl", "8d", 0.1013, 0.0696, 0.2701], ["F", "4c", 0.3873, 0.25, 0.4525]], "relaxed_in": "r²SCAN+rVV10", "starting_structure": "a calculated one, made by putting other elements into a structure from the Materials Project or the Crystallography Open Database and relaxing it with the learned potential PET-OMat"}, "ground_state": {"method": "r²SCAN+rVV10", "program": "dft", "energy_above_hull_meV_per_atom": 17, "magnetic_order": "none"}, "notes_on_the_results": {"notes": ["The remaining notes are on the crystal's structure and ground state.", "The crystal's relaxation moved far from the starting structure."], "on_the_method": {"known_error": "We have no test on crystals of molecules or on bands as narrow as its holes', whose masses depend strongly on the functional, and whose real carriers often hop as small polarons."}}, "run_times": {"this_property": ["r²SCAN+rVV10 single point with band energies, 5 runs (20 atoms, 16 k-points): from 9 s (bands at 30 k-points) to 36 s (bands at 320 k-points) on 16 vCPUs (Intel Xeon), summing to 2.0 min.", "r²SCAN+rVV10 single point with band energies (20 atoms, 16 k-points, bands at 1 k-point): 10 s on 4 vCPUs (Intel Xeon).", "BoltzTraP2, band interpolation and Boltzmann transport (20 atoms, 11 bands, 371 irreducible k-points): 5 s on 4 vCPUs (AMD EPYC).", "Together these used 33 vCPU-minutes."]}}